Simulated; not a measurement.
{"formula": "Sr3Au4Ga4", "space_group": "Immm", "property": "plasma frequency and Fermi velocity", "method": {"name": "r²SCAN", "program": "The DFT code and BoltzTraP2 26.3.1", "known_error": "In our tests on 28 metals, its plasma frequencies missed the measured ones by 13% in the median and were mostly too high, most of all in the magnets Fe and FeSn, at 1.7 and 2.6 times the measured."}, "notes": ["BoltzTraP2 interpolated the bands from 2568 irreducible k-points. The sums over the Fermi surface are at 300 K, without spin–orbit coupling. The plasma frequency is Drude's, unscreened. All electrons are taken to have one mean free path λ, which isn't calculated. Correlations that make electrons heavier are left out."], "values": {"plasma_frequency_eV": 4.25, "rms_fermi_velocity_1e5_m_per_s": 5.66, "resistivity_times_mean_free_path_1e-16_ohm_m2": 16.8, "lowest_plasma_frequency_eV": 3.17, "highest_plasma_frequency_eV": 4.76, "resistivity_times_mean_free_path_along_best_axis_1e-16_ohm_m2": 13.1, "resistivity_times_mean_free_path_along_worst_axis_1e-16_ohm_m2": 31.9}, "structure": {"cell": {"a": 4.378, "b": 4.506, "c": 26.423}, "sites": [["Sr", "2a", 0, 0, 0], ["Sr", "4j", 0.5, 0, 0.3508], ["Au", "4i", 0, 0, 0.4463], ["Au", "4j", 0.5, 0, 0.1961], ["Ga", "4i", 0, 0, 0.2504], ["Ga", "4j", 0.5, 0, 0.0992]], "relaxed_in": "r²SCAN", "starting_structure": "a calculated one from the Alexandria database"}, "ground_state": {"method": "r²SCAN", "program": "dft", "energy_above_hull_meV_per_atom": 8, "magnetic_order": "none"}, "notes_on_the_results": {"notes": ["The plasma frequency is 4.76 eV along a, 4.64 along b and 3.17 along c, with a root mean square of 4.25. On their own k-mesh, these sums have 0.51 states per eV and atom at the Fermi level.", "The resistivity times λ is 13.1 × 10⁻¹⁶ Ω m² along a, 14.1 along b and 31.9 along c, with a harmonic mean of 16.8."]}, "run_times": {"this_property": ["r²SCAN single point with band energies, 11 runs (11 atoms, 200 k-points): from 13 s (bands at 67 k-points) to 35 s (bands at 856 k-points) on 16 vCPUs, summing to 4.7 min.", "BoltzTraP2, band interpolation and Boltzmann transport, 5 runs (11 atoms): from 6 s (11 bands, 67 irreducible k-points) to 46 s (11 bands, 2,568 irreducible k-points) on 4 vCPUs (AMD EPYC), summing to 78 s.", "Together these used 80 vCPU-minutes."]}}